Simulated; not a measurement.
{"formula": "Ca2FeAsO6", "space_group": "P4mm", "property": "refractive index and optical absorption", "method": {"name": "r²SCAN+U by independent particles, moved to HSE06's gap, without excitons, local fields, phonons or spin–orbit coupling", "program": "dft", "known_error": "We have no test on magnets, and in our tests on 54 other crystals with direct gaps over 1.2 eV, it missed the refractive index measured below the gap by 3% on average."}, "notes": ["In a magnet one shift for all transitions is crude, and those within an ion's own shell, which colour many such crystals, are missing.", "The onsets share the error of HSE06's gap. In our tests on 44 magnetic insulators of 3d metals, HSE06 missed the measured gap, mostly an edge of absorption, by 0.7 eV on average, and was usually too wide.", "The remaining notes are on the crystal's structure and ground state.", "In our tests on oxides, the gap in r²SCAN with a U missed measured ones by 0.5 eV on average, and was about as often too wide as too narrow.", "r²SCAN+U can choose the wrong magnetic order, or give one to a crystal that really has none."], "structure": {"cell": {"a": 5.131, "c": 4.551}, "sites": [["Ca", "2c", 0.5, 0, 0], ["Fe", "1a", 0, 0, 0.4586], ["As", "1b", 0.5, 0.5, 0.4426], ["O", "1a", 0, 0, 0.862], ["O", "1b", 0.5, 0.5, 0.8179], ["O", "4d", 0.2627, 0.2627, 0.3371]], "relaxed_in": "r²SCAN+U (U = 2.5 eV on Fe)", "starting_structure": "a calculated one from the Alexandria database"}, "values": {"refractive_index_at_long_wavelengths": 1.93, "electronic_permittivity": 3.74, "refractive_index_at_589_nm": 1.98, "refractive_index_at_589_nm_by_polarisation": {"across c": 1.98, "along c": 1.97}, "birefringence_at_long_wavelengths": 0.007, "birefringence_at_589_nm": 0.009, "abbe_number": 27, "onset_of_direct_absorption_at_1_per_μm_eV": 4.14, "onset_above_band_gap_eV": 0.24, "onset_of_direct_absorption_at_10_per_μm_eV": 4.49, "direct_absorption_at_589_nm_per_μm": 0, "efficiency_of_an_ideal_solar_cell_0.5_μm_thick_by_direct_absorption_percent": 0.0}, "ground_state": {"method": "r²SCAN+U", "program": "dft", "energy_above_hull_meV_per_atom": 126, "magnetic_order": "antiferromagnetic"}, "notes_on_the_results": {"notes": ["Every transition is moved up by 1.23 eV, which makes the least direct gap 4.03 eV, as in HSE06. The band gap in HSE06 is 3.90 eV, and without phonons nothing is absorbed between the two.", "The transition across r²SCAN+U's least direct gap is forbidden or nearly so: its Kane energy 2|p|²/m is under 0.01 eV. The first transition at that point whose mean Kane energy is 1 eV or more lies 3.04 eV higher.", "Some polarisation reaches 1 per μm at 4.12 eV, and at 4.49 eV all of them do, a spread of 0.36 eV. By axis, it is first reached at 4.12 eV across c and 4.49 eV along c.", "Up to 11 eV, the mean ε₂, smoothed by 0.1 eV, has 5 peaks, of which the lowest in energy and the most prominent are 1.4 at 4.6 eV, 4.2 at 5.6 eV, 2.3 at 6.8 eV and 4.5 at 10.1 eV."]}, "run_times": {"this_property": ["HSE06 single point with band energies (20 atoms, 3×3×3 k-mesh, bands at 5 k-points, spin-polarised): 40 s on 16 vCPUs (AMD EPYC).", "r²SCAN+U single point with independent-particle optics (20 atoms, 192 k-points, 48-point k-mesh for the optics, 172 bands, k·p interpolation between the k-points, spin-polarised): 45 s on 16 vCPUs (AMD EPYC).", "r²SCAN+U single point with independent-particle optics (20 atoms, 192 k-points, 1 k-point for the optics, 61 empty bands, spin-polarised): 23 s on 16 vCPUs (AMD EPYC).", "Together these used 29 vCPU-minutes."]}}